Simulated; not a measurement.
{"formula": "FrOCN", "space_group": "Ima2", "property": "band gap under pressure", "method": {"name": "r²SCAN, from cells of slightly less and more volume with the shape and atoms relaxed, at 0 K", "program": "dft", "known_error": "In our tests of r²SCAN on nine mostly stiff crystals without moments, the gap's dE/d ln V was on average 1.0 eV from the measured one and its dE/dP 7 meV per GPa, though a soft crystal's error per GPa can be many times that."}, "notes": ["The slopes leave out spin–orbit coupling, which can change them.", "The remaining notes are on the crystal's structure and ground state.", "Nearly all the compounds of Fr from which the hull is built are copies of like elements' compounds, so a missing competing phase is likelier than usual.", "The gap in r²SCAN is typically 20 to 30% too narrow, by our tests.", "With spin–orbit coupling a gap in r²SCAN is usually too narrow, so it needn't be nearer the real one than the gap without."], "structure": {"cell": {"a": 8.259, "b": 6.593, "c": 6.68}, "sites": [["Fr", "4a", 0, 0, 0], ["C", "4b", 0.25, 0.0018, 0.5014], ["O", "4b", 0.25, 0.1303, 0.3701], ["N", "4b", 0.25, 0.6227, 0.1301]], "relaxed_in": "r²SCAN", "starting_structure": "a guess, made by putting other elements into another crystal's structure, with its cell estimated from like compounds, by learned potentials and a fit to DFT's volumes"}, "values": {"gap_slope_with_pressure_meV_per_GPa": 78.1, "gap_slope_with_log_volume_eV": -1.4, "least_direct_gap_slope_with_log_volume_eV": -1.4, "hydrostatic_bulk_modulus_GPa": 17.9}, "ground_state": {"method": "r²SCAN", "program": "dft", "energy_above_hull_meV_per_atom": 0, "band_gap_eV": 4.61, "band_gap_with_spin_orbit_eV": 4.5, "magnetic_order": "none"}, "notes_on_the_results": {"notes": ["With 2% less and more volume (steps of 0.02 in ln V), and the shape and atoms relaxed, the pressure changes by +0.38 and −0.34 GPa, which is a bulk modulus of 17.9 GPa. Each 1% of volume changes a by 0.32%, b by 0.34% and c by 0.34%.", "The r²SCAN gap changes by +27 meV when squeezed and by −29 meV when stretched, so dE/d ln V is −1.40 eV and dE/dP is 78.1 meV per GPa.", "The gap stays direct, so the least direct gap has nearly the same slope."]}, "run_times": {"this_property": ["r²SCAN relaxation in a fixed cell, 6 runs (8 atoms, 192 k-points): from 7 s (2 steps) to 16 s (5 steps) on 16 vCPUs (AMD EPYC), summing to 66 s.", "r²SCAN single point with band energies, 3 runs (8 atoms, 4×4×4 k-mesh): from 9 s (bands at 43 k-points) to 11 s (bands at 55 k-points) on 4 vCPUs (AMD EPYC), summing to 30 s.", "Together these used 20 vCPU-minutes."]}}